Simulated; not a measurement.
{"formula": "Ba2AuZrS5", "space_group": "Cmc2_1", "property": "band gap", "method": {"name": "HSE06, without phonons or spin–orbit coupling, but for the values that name the coupling", "program": "dft", "known_error": "In our tests HSE06 closed several narrow gaps, of up to 0.3 eV, and an optical one of 0.75 eV. A zero can also be false where the real crystal has a lower symmetry."}, "notes": ["The calculation keeps the crystal's symmetry, so it could miss a gap that needs orbitals or charges to order, or atoms to pair."], "structure": {"cell": {"a": 3.875, "b": 18.452, "c": 12.594}, "sites": [["Ba", "4a", 0, 0.1203, 0], ["Ba", "4a", 0, 0.1267, 0.3846], ["Au", "4a", 0, 0.4619, 0.2521], ["Zr", "4a", 0, 0.2113, 0.688], ["S", "4a", 0, 0.0665, 0.6487], ["S", "4a", 0, 0.2917, 0.0511], ["S", "4a", 0, 0.2971, 0.3272], ["S", "4a", 0, 0.3453, 0.6894], ["S", "4a", 0, 0.5011, 0.4284]], "relaxed_in": "r²SCAN+rVV10", "starting_structure": "a calculated one from the Alexandria database"}, "values": {"band_gap_eV": 0.0, "band_gap_with_spin_orbit_eV": 0.0}, "ground_state": {"method": "r²SCAN+rVV10", "program": "dft", "energy_above_hull_meV_per_atom": 86, "band_gap_eV": 0.0, "band_gap_with_spin_orbit_eV": 0.0, "magnetic_order": "none"}, "notes_on_the_results": {"notes": ["When HSE06 is made self-consistent with spin–orbit coupling, there is still no gap."]}, "run_times": {"this_property": ["HSE06 single point with band energies (18 atoms, 60 k-points, bands at 8 k-points): 44 s on 32 vCPUs (AMD EPYC).", "r²SCAN+SOC single point with band energies (18 atoms, 81 k-points, with a search for the band edges over many further k-points): 41 s on 16 vCPUs (AMD EPYC).", "HSE06+SOC single point with band energies (18 atoms, 60 k-points, bands at 3 k-points): 12 min on 16 vCPUs (AMD EPYC).", "r²SCAN single point (18 atoms, 20 k-points): 16 s on 4 vCPUs (AMD EPYC).", "r²SCAN single point (18 atoms, 240 k-points): 17 s on 16 vCPUs (AMD EPYC).", "r²SCAN single point with band energies (18 atoms, 120 k-points, bands at 118 k-points): 33 s on 16 vCPUs (AMD EPYC).", "Together these used 4.1 vCPU-hours."]}}